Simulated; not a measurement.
{"formula": "SrSc2S4", "space_group": "Cmcm", "property": "refractive index and optical absorption", "method": {"name": "r²SCAN by independent particles, moved to HSE06's gap, without excitons, local fields, phonons or spin–orbit coupling", "program": "dft", "known_error": "In our tests on 54 crystals with direct gaps over 1.2 eV, it missed the refractive index measured below the gap by 3% on average, while Abbe numbers were about a quarter too high, and absorption near the edge was often only half the measured."}, "notes": ["The onsets share the error of HSE06's gap. In our tests on 150 semiconductors to which it gave 1 to 4 eV, HSE06 missed the measured gap by 0.3 eV on average, and was up to about 1 eV too narrow in ionic ones.", "Coordinates of k are in the reciprocal axes of the conventional cell.", "The remaining notes are on the crystal's structure and ground state.", "The gap in r²SCAN is typically 20 to 30% too narrow, by our tests."], "structure": {"cell": {"a": 3.808, "b": 12.4, "c": 12.893}, "sites": [["Sr", "4c", 0, 0.1107, 0.25], ["Sc", "8f", 0, 0.3651, 0.0673], ["S", "4a", 0, 0, 0], ["S", "4c", 0, 0.4343, 0.25], ["S", "8f", 0, 0.2678, 0.61]], "relaxed_in": "r²SCAN", "starting_structure": "a calculated one from the Alexandria database"}, "values": {"refractive_index_at_long_wavelengths": 2.51, "electronic_permittivity": 6.32, "refractive_index_at_589_nm": 2.72, "refractive_index_at_589_nm_by_polarisation": {"along a": 2.74, "along b": 2.69, "along c": 2.73}, "birefringence_at_long_wavelengths": 0.049, "birefringence_at_589_nm": 0.058, "abbe_number": null, "onset_of_direct_absorption_at_1_per_μm_eV": 2.46, "onset_above_band_gap_eV": 0.62, "onset_of_direct_absorption_at_10_per_μm_eV": 3.42, "direct_absorption_at_589_nm_per_μm": 0, "efficiency_of_an_ideal_solar_cell_0.5_μm_thick_by_direct_absorption_percent": 9.6}, "ground_state": {"method": "r²SCAN", "program": "dft", "energy_above_hull_meV_per_atom": 27, "magnetic_order": "none"}, "notes_on_the_results": {"notes": ["Every transition is moved up by 0.63 eV, which makes the least direct gap 2.25 eV, as in HSE06. The band gap in HSE06 is 1.84 eV, and without phonons nothing is absorbed between the two.", "The transition across r²SCAN's least direct gap, at a point near k = (0, 0.83, 0.17), is weak: its Kane energy 2|p|²/m is 0.02 eV, as a mean over polarisations (0.00 along a, 0.07 along b and 0.00 along c). The first transition at that point whose mean Kane energy is 1 eV or more lies 1.49 eV higher.", "Some polarisation reaches 1 per μm at 2.40 eV, and at 2.84 eV all of them do, a spread of 0.43 eV. By axis, it is first reached at 2.45 eV along a, 2.40 eV along b and 2.84 eV along c.", "Up to 9 eV, the mean ε₂, smoothed by 0.1 eV, has peaks of 9.8 at 4.2 eV and 6.4 at 7.4 eV.", "The mean index rises by 0.2047 from 656 to 486 nm, for an Abbe number of 8.4, which doesn't count, since the crystal absorbs at or near those wavelengths.", "Sunlight (AM1.5G) offers 18.6 mA/cm² above the band gap of 1.84 eV, of which a film 500 nm thick on a mirror, with no reflection at its front, absorbs 6.9 by direct transitions. With only the radiative loss of a perfect absorber with that gap, a film's efficiency would be 9.6%. With so indirect a gap a real film also absorbs with a phonon's help, as silicon does, and could be far more efficient.", "The remaining notes are on the crystal's structure and ground state.", "The crystal lies 27 meV per atom above another structure of this formula, a measured one (COD 2106989) in space group Pnma."]}, "run_times": {"this_property": ["HSE06 single point with band energies (14 atoms, 96 k-points, bands at 1 k-point): 30 s on 32 vCPUs (AMD EPYC).", "r²SCAN single point with independent-particle optics, 2 runs (14 atoms, 80 k-points): 17 s (1 k-point for the optics, 54 empty bands) and 8.4 min (88 empty bands, k·p interpolation between the k-points) on 4 vCPUs (AMD EPYC).", "Together these used 51 vCPU-minutes."]}}